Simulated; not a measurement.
{"material": "amorphous SiO₂/largely crystalline HfO₂ with an oxide layer of 75% Ho and 25% Nb", "family": "dipole layers between amorphous silica and largely crystalline hafnia", "design": {"dopant": "Nb", "codopant": "Ho", "share": 75}, "added_cations_1e14_per_cm2": {"Ho": 5.44, "Nb": 1.81}, "method": "Learned potentials made this structure. NEP89 quenched the two films, and PET-MAD relaxed them, and then, with every mass set to 25 u, melted the middle of the stack at 5000 K, held it at 3200 K for 4.5 ps, cooled it to 1400 K in 9 ps and then to 100 K, and relaxed it. r²SCAN in our DFT code at 500 eV (PAW, Γ point, dipole correction) then relaxed it for up to 12 steps, towards 0.12 eV/Å. Atoms tagged 0 stayed where the potentials put them, and those tagged 2 moved as one body. The undoped stacks' and crystalline oxides' values were calculated beforehand in our DFT code, with the same PAW files. A threshold shift is the vacuum step of a blank, which is the same stack with a layer of HfO₂, less this stack's. The learned potential is poor for open 4f shells, so it melted Y in place of Ho, and only the DFT relaxation tells the two apart. There Ho is trivalent, with its 4f electrons held in the core, so their levels are left out of the gap.", "check_against_measurements": "This method missed its check: for six elements, differences between mean shifts were 0.32 V off, where 0.25 was allowed and predicting no change gives 0.44. That supports a large change's direction, and not its size. The other quantities are unchecked. No measured shift was compared for Ho. No measured shift was compared for Nb.", "limits": "There is no silicon channel, gate metal or fixed charge, and the layer was put at the interface by hand. The potentials have no explicit long-range electrostatics. PET-MAD's energies favour large dipoles more than r²SCAN's do, so it probably exaggerates differences between layers. The slab's free faces can set its gap. The melt's height is fixed by an assumed volume for each oxide, which the added thickness mostly repeats.", "note": "This is one small glass. Its step scatters from glass to glass by 0.6 to 1.2 V, depending on the layer, so only the mean of many is a prediction. A state's shares are as our DFT code divides it among the atoms, and another division would give other shares.", "caution": "Some of these results are doubtful; see the notes after them.", "zero_of_the_shifts": "The blank only adds HfO₂ to HfO₂, which should shift nothing, yet its vacuum step lies 0.26 ± 0.05 V from that of the stack with no layer, for an unknown cause. So the zero of these shifts is unsure by about that much, and those from the blank were mostly more negative than the measured ones.", "threshold_shift_of_all_cells_V": {"mean": -0.393, "standard_error": 0.077, "cells": 127, "mean_from_the_stack_with_no_layer": -0.137}, "r2SCAN": {"vacuum_step_hafnia_less_silica_eV": -1.252, "slab_gap_eV": 3.781, "highest_filled_state_shares": {"O": 0.95, "Si": 0.0, "Hf": 0.03, "Ho": 0.01, "Nb": 0.0}, "lowest_empty_state_shares": {"O": 0.33, "Si": 0.02, "Hf": 0.02, "Ho": 0.05, "Nb": 0.58}, "threshold_shift_V": -0.603, "largest_force_left_eV_per_angstrom": 0.071, "dopants": {"Ho": {"effective_coordination_number": 5.17, "oxygen_bond_angstrom": 2.244, "share_of_its_oxygens_on_Si": 0.42, "share_of_its_oxygens_on_Hf": 0.5}, "Nb": {"effective_coordination_number": 4.08, "oxygen_bond_angstrom": 1.89, "share_of_its_oxygens_on_Si": 0.22, "share_of_its_oxygens_on_Hf": 0.33}}, "Si_O_Si_bridges": 40, "oxygens_on_one_Si": 16, "O_O_bonds": 0}, "structure_from_the_learned_potentials": {"cell_angstrom": [10.5, 10.5, 29.0], "elements": "O O O O O O O O O O Si O O Si O Si O Si Si Si O O Si O Si Si O O O O O O O O O Si Si Si Si O O O O Si Si Si Si O O O O O O Si O Si Si Si O Si Si O O O Si O O O O O O O Hf O O Hf O O O Hf Hf O Hf O Hf Hf Hf Hf O Hf O O Hf O O O Hf Hf Hf O O O O O O O O O O O O Hf Hf O Hf Hf O O O Hf O O Hf O O O O O Hf O O O O O O Hf O O Hf O O O O Hf O Ho O Ho Ho O O Nb O O O Ho Ho O Nb O Ho O O O O O", "tags": "0000001010011001100101110011100000010111111100110101001010111010101111111112112222111122112121221122222111122212112212111111212121221221221122221111111111111111111111", "positions_angstrom": [[5.554, 1.892, 6.074], [6.562, 4.452, 5.566], [10.26, 9.547, 7.511], [0.335, 1.472, 8.63], [4.855, 10.169, 7.438], [3.696, 0.195, 5.098], [1.447, 1.873, 15.761], [0.95, 10.071, 5.184], [0.84, 8.283, 11.977], [6.982, 8.707, 7.539], [5.445, 3.518, 6.368], [4.85, 1.86, 12.829], [2.928, 8.66, 10.132], [2.313, 3.588, 6.002], [0.058, 5.784, 7.777], [3.484, 7.254, 9.536], [0.613, 10.446, 14.186], [0.138, 5.9, 6.162], [1.889, 1.726, 8.234], [5.429, 5.754, 11.331], [4.656, 7.613, 8.343], [2.187, 6.297, 9.157], [2.832, 5.396, 15.835], [8.155, 3.869, 9.456], [2.177, 0.62, 5.558], [10.296, 10.442, 8.84], [8.846, 4.485, 12.023], [9.332, 7.113, 13.071], [9.499, 2.334, 11.409], [8.821, 9.131, 5.481], [3.919, 3.954, 5.91], [5.776, 3.847, 7.958], [0.394, 7.495, 5.812], [2.238, 0.575, 7.166], [6.264, 9.827, 5.298], [1.986, 0.376, 13.508], [7.304, 8.705, 5.926], [1.725, 9.267, 11.018], [0.614, 5.776, 9.289], [6.901, 5.526, 14.33], [8.728, 10.475, 9.302], [6.166, 5.459, 9.931], [3.06, 5.084, 17.427], [8.976, 3.026, 12.862], [7.601, 5.665, 6.008], [6.919, 4.729, 8.762], [7.733, 9.762, 10.377], [4.101, 6.559, 10.85], [7.612, 5.646, 7.63], [2.3, 10.463, 11.953], [9.173, 5.46, 5.561], [8.617, 8.506, 11.003], [2.057, 3.175, 7.549], [10.387, 9.056, 5.968], [0.664, 9.776, 9.969], [5.102, 0.3, 5.954], [9.326, 3.766, 10.585], [5.566, 8.991, 8.304], [0.274, 4.299, 9.966], [9.852, 7.647, 11.585], [1.224, 2.917, 14.556], [7.103, 7.134, 5.471], [1.769, 4.401, 14.976], [1.957, 2.213, 5.135], [1.258, 3.214, 19.134], [1.336, 4.87, 5.652], [6.222, 9.366, 9.761], [8.722, 2.199, 16.374], [7.613, 2.501, 13.55], [10.263, 6.7, 10.322], [2.812, 1.785, 9.575], [7.393, 0.182, 11.611], [7.237, 0.903, 16.803], [1.578, 9.939, 19.738], [8.435, 6.889, 20.303], [1.346, 7.336, 22.37], [10.234, 3.09, 13.929], [10.408, 1.128, 18.026], [8.346, 5.97, 23.846], [10.096, 4.671, 23.475], [4.848, 2.087, 22.373], [4.848, 5.967, 23.842], [10.081, 5.694, 19.659], [8.334, 1.355, 20.26], [3.661, 0.745, 16.164], [8.517, 8.372, 17.483], [6.594, 9.92, 23.472], [6.599, 4.674, 23.473], [10.338, 3.795, 18.579], [6.38, 0.837, 19.786], [6.594, 8.447, 22.08], [3.138, 7.674, 18.4], [1.345, 2.085, 22.374], [1.232, 7.082, 20.074], [1.345, 8.776, 23.895], [8.344, 0.718, 23.849], [5.048, 8.599, 18.472], [10.108, 0.432, 19.786], [10.094, 9.921, 23.473], [3.097, 3.197, 22.088], [10.096, 3.197, 22.087], [8.343, 8.777, 23.892], [4.849, 3.527, 23.899], [2.058, 10.163, 17.094], [6.754, 2.184, 18.308], [4.904, 7.205, 20.195], [9.312, 4.936, 16.081], [4.842, 0.718, 23.845], [10.096, 8.447, 22.083], [3.096, 8.448, 22.083], [4.939, 4.854, 19.378], [8.345, 7.335, 22.368], [3.205, 5.97, 19.554], [10.096, 6.802, 17.996], [4.845, 7.336, 22.368], [3.097, 4.671, 23.475], [1.162, 1.977, 20.269], [1.347, 5.966, 23.843], [4.73, 9.924, 19.925], [6.656, 5.997, 19.74], [4.075, 2.7, 15.792], [1.658, 4.608, 19.908], [1.195, 8.455, 18.391], [4.578, 9.091, 16.586], [8.347, 3.528, 23.899], [9.664, 9.153, 19.013], [10.093, 5.918, 21.887], [8.3, 7.518, 15.589], [8.346, 2.084, 22.375], [4.774, 2.021, 20.284], [1.345, 3.525, 23.902], [3.088, 0.669, 21.888], [6.08, 8.525, 14.06], [3.096, 5.92, 21.888], [10.092, 0.669, 21.89], [3.127, 0.807, 19.639], [4.845, 8.775, 23.896], [6.593, 0.669, 21.888], [0.216, 0.237, 16.263], [6.695, 7.351, 18.183], [1.343, 0.717, 23.847], [6.598, 5.919, 21.885], [6.599, 3.198, 22.086], [3.094, 9.922, 23.473], [8.643, 10.075, 16.33], [4.707, 3.29, 17.845], [4.88, 4.433, 12.103], [10.354, 6.725, 15.386], [4.042, 8.011, 14.904], [5.826, 0.808, 15.483], [0.116, 8.651, 16.58], [7.369, 7.126, 13.782], [4.44, 0.937, 17.982], [2.074, 2.092, 13.325], [2.098, 6.866, 15.613], [5.538, 3.713, 14.323], [3.508, 2.587, 11.455], [6.426, 6.747, 12.109], [8.313, 3.876, 17.135], [4.223, 5.62, 15.017], [6.339, 0.488, 13.335], [2.569, 2.544, 18.436], [3.252, 10.211, 14.343], [8.068, 4.784, 18.913], [6.567, 3.99, 16.48], [6.911, 9.92, 18.299]]}, "structure_after_r2SCAN": {"cell_angstrom": [10.5, 10.5, 29.0], "elements": "O O O O O O O O O O Si O O Si O Si O Si Si Si O O Si O Si Si O O O O O O O O O Si Si Si Si O O O O Si Si Si Si O O O O O O Si O Si Si Si O Si Si O O O Si O O O O O O O Hf O O Hf O O O Hf Hf O Hf O Hf Hf Hf Hf O Hf O O Hf O O O Hf Hf Hf O O O O O O O O O O O O Hf Hf O Hf Hf O O O Hf O O Hf O O O O O Hf O O O O O O Hf O O Hf O O O O Hf O Ho O Ho Ho O O Nb O O O Ho Ho O Nb O Ho O O O O O", "tags": "0000001010011001100101110011100000010111111100110101001010111010101111111112112222111122112121221122222111122212112212111111212121221221221122221111111111111111111111", "positions_angstrom": [[5.554, 1.892, 6.074], [6.562, 4.452, 5.566], [10.26, 9.547, 7.511], [0.335, 1.472, 8.63], [4.855, 10.169, 7.438], [3.696, 0.195, 5.098], [1.559, 2.032, 15.521], [0.95, 10.071, 5.184], [0.892, 8.315, 11.96], [6.982, 8.707, 7.539], [5.445, 3.518, 6.368], [4.85, 1.886, 12.62], [2.943, 8.68, 10.083], [2.313, 3.588, 6.002], [0.058, 5.784, 7.777], [3.482, 7.263, 9.504], [0.544, 10.696, 13.947], [0.138, 5.9, 6.162], [1.889, 1.726, 8.234], [5.44, 5.837, 11.283], [4.656, 7.613, 8.343], [2.212, 6.288, 9.109], [2.855, 5.608, 15.563], [8.151, 3.855, 9.416], [2.177, 0.62, 5.558], [10.296, 10.442, 8.84], [8.856, 4.546, 11.926], [9.363, 7.18, 13.01], [9.508, 2.37, 11.357], [8.821, 9.131, 5.481], [3.919, 3.954, 5.91], [5.776, 3.847, 7.958], [0.394, 7.495, 5.812], [2.238, 0.575, 7.166], [6.264, 9.827, 5.298], [1.954, 0.558, 13.306], [7.304, 8.705, 5.926], [1.743, 9.29, 10.962], [0.645, 5.78, 9.267], [6.928, 5.702, 14.19], [8.724, 10.505, 9.262], [6.169, 5.502, 9.895], [3.061, 5.334, 17.164], [8.978, 3.101, 12.78], [7.601, 5.665, 6.008], [6.919, 4.729, 8.762], [7.76, 9.771, 10.343], [4.072, 6.577, 10.829], [7.612, 5.646, 7.63], [2.289, 10.55, 11.802], [9.173, 5.46, 5.561], [8.648, 8.497, 10.921], [2.057, 3.175, 7.549], [10.387, 9.056, 5.968], [0.634, 9.705, 9.932], [5.102, 0.3, 5.954], [9.343, 3.785, 10.519], [5.566, 8.991, 8.304], [0.299, 4.304, 9.923], [9.902, 7.687, 11.533], [1.277, 3.093, 14.339], [7.103, 7.134, 5.471], [1.817, 4.575, 14.723], [1.957, 2.213, 5.135], [1.224, 3.516, 18.813], [1.336, 4.87, 5.652], [6.234, 9.388, 9.752], [8.689, 2.493, 16.118], [7.593, 2.598, 13.442], [10.333, 6.717, 10.305], [2.831, 1.792, 9.544], [7.513, 0.182, 11.601], [7.254, 1.17, 16.551], [1.527, 10.247, 19.509], [8.393, 7.232, 19.978], [1.302, 7.66, 22.06], [10.246, 3.198, 13.824], [10.389, 1.438, 17.734], [8.302, 6.294, 23.536], [10.052, 4.995, 23.165], [4.805, 2.411, 22.063], [4.805, 6.291, 23.532], [10.039, 5.992, 19.37], [8.291, 1.661, 19.953], [3.642, 1.009, 15.934], [8.475, 8.626, 17.27], [6.55, 10.244, 23.162], [6.555, 4.998, 23.163], [10.302, 4.101, 18.264], [6.325, 1.136, 19.489], [6.551, 8.771, 21.77], [3.109, 7.947, 18.121], [1.302, 2.409, 22.064], [1.182, 7.38, 19.785], [1.301, 9.1, 23.585], [8.3, 1.042, 23.539], [5.018, 8.891, 18.213], [10.069, 0.745, 19.492], [10.05, 10.245, 23.163], [3.053, 3.521, 21.778], [10.053, 3.521, 21.777], [8.299, 9.101, 23.582], [4.806, 3.851, 23.589], [2.052, 10.435, 16.932], [6.734, 2.461, 18.026], [4.879, 7.511, 19.898], [9.289, 5.188, 15.821], [4.799, 1.042, 23.535], [10.052, 8.771, 21.773], [3.052, 8.772, 21.773], [4.914, 5.146, 19.113], [8.302, 7.659, 22.058], [3.182, 6.244, 19.254], [10.035, 7.071, 17.697], [4.801, 7.66, 22.058], [3.054, 4.995, 23.165], [1.109, 2.3, 19.964], [1.303, 6.29, 23.533], [4.665, 10.22, 19.655], [6.619, 6.291, 19.446], [4.091, 2.972, 15.556], [1.614, 4.909, 19.597], [1.19, 8.765, 18.153], [4.54, 9.369, 16.337], [8.303, 3.852, 23.589], [9.66, 9.462, 18.724], [10.05, 6.242, 21.577], [8.286, 7.776, 15.404], [8.302, 2.408, 22.064], [4.733, 2.34, 19.975], [1.302, 3.849, 23.592], [3.045, 0.993, 21.578], [6.035, 8.702, 13.878], [3.052, 6.244, 21.578], [10.048, 0.993, 21.579], [3.074, 1.102, 19.356], [4.802, 9.099, 23.586], [6.55, 0.993, 21.578], [0.212, 0.462, 16.02], [6.647, 7.63, 17.887], [1.299, 1.041, 23.537], [6.554, 6.243, 21.575], [6.555, 3.522, 21.775], [3.051, 10.246, 23.163], [8.645, 10.326, 16.089], [4.7, 3.556, 17.613], [4.932, 4.504, 12.054], [10.353, 6.98, 15.218], [4.006, 8.238, 14.692], [5.804, 1.075, 15.284], [0.155, 8.912, 16.316], [7.367, 7.3, 13.65], [4.43, 1.234, 17.734], [2.085, 2.267, 13.082], [2.096, 7.061, 15.336], [5.596, 3.867, 14.175], [3.558, 2.726, 11.326], [6.418, 6.884, 11.995], [8.294, 4.154, 16.899], [4.249, 5.851, 14.771], [6.315, 0.563, 13.204], [2.544, 2.838, 18.143], [3.19, 10.39, 14.172], [8.048, 5.064, 18.683], [6.525, 4.297, 16.296], [6.881, 10.197, 18.048]]}, "notes_on_the_results": {"known_limit": "Where our DFT code holds a lanthanide's 4f shell in the core, it uses pslibrary's PAW files with an added f projector. That projector was set by agreement with VASP, so a repeat in VASP isn't wholly independent. "}, "run_times": ["melt and quench of 2 cells with the learned potential PET-MAD, 64 runs (166 atoms): 2,017 to 4,886 s each on 4 vCPUs (AMD EPYC, Intel Xeon).", "r²SCAN relaxation in our DFT code, 128 runs (166 atoms): 128 to 1,450 s each on 16 vCPUs (AMD EPYC, Intel Xeon).", "HSE06 single point in our DFT code, 4 runs (166 atoms): 413 to 630 s each on 16 vCPUs (AMD EPYC)."]}